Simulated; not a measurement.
{"step": "TaF5* + AlI2* → TaF4* + AlFI2*", "face": "Al₃Ta(110)", "about": "Part of a network of reactions for the thermal atomic layer deposition of Al3Ta on itself. The slab was cut from the crystal at rev-vdW-DF2's lattice (a = 3.846, c = 8.550 Å), and is 8.1 Å thick, with its lowest 57% of atoms held and Al outermost. In rev-vdW-DF2 it had the lowest surface energy of 23 endings of 9 low-index faces that aren't polar, each in its smallest cell, at chemical potentials midway between those of the film's equilibria with its two neighbouring solids. In rev-vdW-DF2's tests of this slab with Cl, CO and an adatom, a finer k-mesh than the energies' moved an energy of adsorption by up to 0.01 eV (0.7%), a wider cell (where the site was the same) by 0.01 eV (0.6%), and more held layers by 0.04 eV (2.3%), where the percentages are of those energies' mean size.", "method": "Plane-wave PAW DFT in our DFT code. rev-vdW-DF2 made the structures and vibrations, from starts that learned potentials proposed, and r²SCAN+rVV10, optB88-vdW and RPBE are single points on those structures. optB88-vdW is close kin to rev-vdW-DF2, so their agreement shows little, and RPBE has no dispersion, so it binds large fragments too weakly. A star marks what is adsorbed. Each fragment is alone in its cell on a clean face, where a film that grows is crowded and rough. Energies are electronic, with no zero-point energy unless they say so. The slab is Al66Ta18, with its lowest 48 atoms held, in a cell of 1.40 nm² by 25 Å, with a dipole correction. Its k-mesh is 2×2 shifted for structures and 3×3 for energies, which are extrapolated from a Gaussian smearing of 0.2 eV. Each energy had a search for lower electronic states. rev-vdW-DF2's also tested for a magnet, and the other methods have spin only where it found one. Wavenumbers are with the slab held still, so by the reduced mass the stretch of a bond to one of its atoms is too low, by up to about half where that atom is much the lighter. Reactants and products are each at their lowest found, and apart, from runs that aren't among those timed here. For a metal complex that any cycle doses, a whole silane, H2, O2, O3 and N2O, that is only among the forms in which it lands from the gas. Atoms count as bonded within 1.22 times the sum of their covalent radii plus 0.1 Å, and hollows of different stacking aren't told apart.", "search": "The learned potential PET-MAD began 18 scans and 40 guesses with the bonds half made, and refined the lowest, which it also tried at 24 other places. Another learned potential climbed from 32 copies of the lowest tops. DFT tried 2 of the lowest paths, and a lower one may exist. Moves between sites and conformers are taken to be faster than the step. One calculator jumped between all these structures, which is the likely cause of any warning on its trajectory's energy.", "known_errors": ["Against 15 barriers of small molecules on Ru, Rh, Ir and NiAl, derived from measurements (three are those of functionals that match molecular beams, one of them RPBE), the mean absolute error was 0.41 eV (46% of the mean size) in rev-vdW-DF2, 0.50 (55%) in r²SCAN+rVV10, 0.35 (39%) in optB88-vdW and 0.16 (18%) in RPBE. On average rev-vdW-DF2 put the 7 from the gas 0.56 eV (77%) too low, the 5 splittings on the surface 0.29 eV (31%) too low and the 3 recombinations 0.28 eV (22%) too high. In rev-vdW-DF2, 29 differences between them of over 0.2 eV (0.87 on average) were 58% off, and 86% had the right sign. So rev-vdW-DF2 missed our pass mark (0.2 eV and 25%, with differences under 50% off and 85% right in sign). RPBE met it. Trends between faces are barely tested. No measured case had a halogen, a precursor or a large ligand, or was on Mo or a silicide.", "In all 26 whole reactions that were checked against tabulated enthalpies (of metal halides, carbonyls and RuO₄), all four methods put the way from the gaseous precursor to the film too far uphill, by a mean 1.6 to 1.9 eV a molecule (47% to 57% of the mean size). Their spread doesn't show this error, and how it's shared among the steps is unknown.", "A random 162 steps were searched again on PET-MAD alone, about three times as hard and from another seed. In rev-vdW-DF2 its top was over 0.1 eV lower (about 14% of a typical barrier) in 24, and that much higher in 11. Only 10 of the lower ones were converged saddles that lead to the products, and those were at most 0.5 eV lower.", "As a test of the program alone, VASP made r²SCAN+rVV10 single points on the same structures for 1099 steps of smaller fragments without spin. Its barriers differed from our DFT code's by a mean 0.004 eV (0.6% of their mean size), and by at most 0.03."], "outcome": "The top is a saddle that was converged on DFT's forces, with a negative curvature along its mode. DFT relaxations from its two sides gave the structures before and after it. Those could stop at 0.05 eV/Å, so either may be a shelf and no true minimum.", "top_above_the_reactants_eV": {"rev-vdW-DF2": 0.12, "r²SCAN+rVV10": 0.12, "optB88-vdW": 0.1, "RPBE": 0.15, "range": "0.05 eV, 41% of their mean size (0.02 eV without RPBE)"}, "reaction_energy_eV": {"rev-vdW-DF2": -0.78, "r²SCAN+rVV10": -0.77, "optB88-vdW": -0.77, "RPBE": -0.83, "range": "0.06 eV, 8% of their mean size (0.01 eV without RPBE)", "signs": "agree"}, "rates": {"about": "By transition-state theory, at kT/h over the highest in free energy of the top and the two sides, with no tunnelling, diffusion or count of equivalent paths. Where two fragments meet, a constant is per site, and is to be multiplied by both coverages. The adsorbate's atoms vibrate harmonically on a rigid slab, with imaginary modes and those under 50 cm⁻¹ raised to that, which understates the entropy of what is loosely bound.", "°C": [200, 300, 400], "forward": {"rev-vdW-DF2_zero_point_change_to_the_top_eV": -0.02, "rev-vdW-DF2_prefactor_over_the_top_at_300_°C_per_s": "5.9e+12", "log10_rate_constant_per_s": {"rev-vdW-DF2": [11.7, 11.9, 12.0], "r²SCAN+rVV10": [11.7, 11.9, 12.1], "optB88-vdW": [11.8, 12.0, 12.2], "RPBE": [11.3, 11.6, 11.8], "range": [0.5, 0.4, 0.4], "range_without_RPBE": [0.1, 0.1, 0.2]}}, "backward": {"rev-vdW-DF2_zero_point_change_to_the_top_eV": 0.01, "rev-vdW-DF2_prefactor_over_the_top_at_300_°C_per_s": "3.4e+12", "log10_rate_constant_per_s": {"rev-vdW-DF2": [2.9, 4.6, 5.8], "r²SCAN+rVV10": [3.0, 4.7, 5.9], "optB88-vdW": [3.1, 4.8, 5.9], "RPBE": [1.9, 3.8, 5.1], "range": [1.2, 1.0, 0.8], "range_without_RPBE": [0.2, 0.2, 0.1]}}}, "in_rev-vdW-DF2": {"apart": {"TaF5*": "Ta to 4 Al and 1 Ta; F to 1 Al (×4)", "AlI2*": "Al to 4 Al and 1 Ta; I to 1 Al (×2)", "AlFI2*": "Al to 4 Al and 1 Ta; F to 1 Al; I to 1 Al (×2)", "TaF4*": "Ta to 4 Al and 1 Ta; F to 1 Al (×4)"}, "along_the_path": {"before": {"eV_against_the_top_on_the_structures_mesh": -0.08, "parting_Ta1–F6_Å": 2.22, "forming_F6–Al7_Å": 3.14, "bonded": "Ta to 4 Al and 1 Ta; F to 1 Al (×4); Al to 4 Al and 1 Ta; I to 1 Al (×2)"}, "top": {"eV_against_the_top_on_the_structures_mesh": 0.0, "parting_Ta1–F6_Å": 2.6, "forming_F6–Al7_Å": 2.63, "bonded": "Ta to 4 Al and 1 Ta; F to 1 Al (×4); Al to 4 Al and 1 Ta; I to 1 Al (×2)"}, "after": {"eV_against_the_top_on_the_structures_mesh": -0.53, "parting_Ta1–F6_Å": 3.49, "forming_F6–Al7_Å": 1.82, "bonded": "Ta to 4 Al and 1 Ta; F to 1 Al (×4); Al to 4 Al and 1 Ta; I to 1 Al (×2)"}}, "at_the_top": {"bonds_to_the_slab_Å": {"Ta1–Ta(s)": [2.71], "Ta1–Al(s)": [2.96, 3.02, 3.02, 3.05], "F2–Al(s)": [2.0], "F3–Al(s)": [1.82], "F5–Al(s)": [1.96], "F6–Al(s)": [1.78], "Al7–Ta(s)": [2.63], "Al7–Al(s)": [2.89, 2.92, 2.94, 2.95], "I8–Al(s)": [3.0], "I9–Al(s)": [2.96]}, "own_bonds_Å": {"Ta1–F2": 2.02, "Ta1–F3": 2.15, "Ta1–F4": 1.89, "Ta1–F5": 2.04, "Ta1–F6": 2.6, "Al7–I8": 2.61, "Al7–I9": 2.63}, "bader_charge_e": -2.59, "bader_charges_e": {"Ta1": 1.7, "F2": -0.81, "F3": -0.85, "F4": -0.66, "F5": -0.81, "F6": -0.9, "Al7": 1.12, "I8": -0.68, "I9": -0.7}, "work_function_eV": {"clean": 4.01, "with_it": 4.29}, "d_band_centre_of_the_bonded_atoms_when_clean_eV": 0.47, "largest_move_of_a_slab_atom_Å": 0.14, "wavenumbers_cm-1": "150i 23 32 37 63 64 71 87 89 99 101 146 160 187 200 240 257 273 303 322 331 362 410 439 454 462 606", "structure_Å": "Ta1 0.00 0.00 1.55; F2 1.43 1.37 1.92; F3 -0.83 -1.96 1.80; F4 -1.71 0.24 2.31; F5 1.52 -1.31 1.87; F6 -0.84 2.45 1.69; Al7 -2.64 4.35 1.40; I8 -4.20 2.92 2.92; I9 -1.32 6.00 2.97; Ta(s) 0.09 0.05 -1.15; Al(s) 1.60 -2.09 0.06; Al(s) -1.27 2.24 -0.03; Al(s) -1.31 -2.19 0.06; Al(s) 1.58 2.16 0.09; Ta(s) -2.60 4.33 -1.23; Al(s) -3.99 6.52 -0.02; Al(s) -1.19 6.54 0.07; Al(s) -4.03 2.15 0.03"}}, "run_times": ["a search for a fragment's poses with the learned potential PET-MAD (90 atoms): 678 s on 16 vCPUs (AMD EPYC).", "a search for a step's saddles with the learned potential PET-MAD (93 atoms): 813 s on 16 vCPUs (AMD EPYC).", "rev-vdW-DF2 search for a saddle and its ends in our DFT code, with the learned potential PET-MAD choosing the steps (93 atoms): 734 s on 16 vCPUs (AMD EPYC).", "rev-vdW-DF2 relaxation of a slab in our DFT code (84 atoms): 35 s on 16 vCPUs (AMD EPYC).", "rev-vdW-DF2 single point on a slab in our DFT code, with a search for lower electronic states, 3 runs (84 to 93 atoms): 18 to 240 s each on 16 vCPUs (AMD EPYC).", "r²SCAN+rVV10 single point on a slab in our DFT code, with a search for lower electronic states, 2 runs (84 to 93 atoms): 126 to 145 s each on 16 vCPUs (AMD EPYC).", "optB88-vdW single point on a slab in our DFT code, with a search for lower electronic states, 2 runs (84 to 93 atoms): 29 to 83 s each on 16 vCPUs (AMD EPYC).", "RPBE single point on a slab in our DFT code, with a search for lower electronic states, 2 runs (84 to 93 atoms): 28 to 84 s each on 16 vCPUs (AMD EPYC).", "searches for saddles and their ends with a learned potential, and not DFT (93 atoms): 16 s on one shared H100.", "rev-vdW-DF2 force constants of an adsorbate by finite differences in our DFT code, 2 runs (93 atoms): 316 to 362 s each on 16 vCPUs (AMD EPYC)."]}